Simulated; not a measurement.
{"formula": "FrBi2F7", "space_group": "Cmmm", "property": "orbital make-up of the electronic states", "method": {"name": "r²SCAN, with Löwdin's projections of the states", "program": "our DFT code", "known_error": "In our tests on 61 crystals, our DFT code and VASP agreed within 0.05 eV on a centre and 1 point on a share nine times in ten, but another choice of orbitals often changes a share by 10 to 60% of itself, and typically moves a centre by 0.1 eV, or by 0.3 for an early metal's d and 0.7 for a metal's p."}, "notes": ["Our DFT code projects the states on free atoms' orbitals, made orthogonal by Löwdin's method, and our own script averages over energy, so counts and shares are approximate.", "A shell's centre is the mean energy of the middle 80% of its filled states, over all its element's atoms, and its marks are the means around their 10% and 90% points. Its count includes its share of the bonds, so a formally empty shell has one too.", "What a shell has below the lowest energy that is counted, as in the 2s bands of N, O and F, is left out, so its count can be short.", "Energies are from the valence-band top, and states are counted down to −12 eV, or −17 for Bi 6s. A shell may have gaps between its marks, so its centre is a mean and needn't be a level. Weight in a distant band can pull a mark far out, and the centre too.", "The shares of the highest filled and the lowest empty state are means over any states that are degenerate with them. Those within 0.3 eV can differ, since a flatter band nearby can outweigh that state.", "The rest of the states lies in shells that aren't named, such as most elements' outer s, or in no orbital, as between the atoms. Most metals' empty p shells aren't projected on, so their neighbours' counts and shares take in part of that weight.", "These states are calculated without spin–orbit coupling, which would split Bi 6p.", "The remaining notes are on the crystal's structure and ground state.", "Nearly all the compounds of Fr from which the hull is built are copies of like elements' compounds, so a missing competing phase is likelier than usual.", "Without spin–orbit coupling, the gap in r²SCAN of a compound of Pb, Bi or Po can be far wider than the real one, as it is in PbTe and Bi₂Te₃.", "With spin–orbit coupling a gap in r²SCAN is usually too narrow, so it needn't be nearer the real one than the gap without."], "caution": "The crystal's structure or ground state is in some doubt; see the notes after the results.", "structure": {"cell": {"a": 7.283, "b": 11.992, "c": 4.559}, "sites": [["Fr", "2a", 0, 0, 0], ["Bi", "4j", 0, 0.3075, 0.5], ["F", "2c", 0.5, 0, 0.5], ["F", "4i", 0, 0.292, 0], ["F", "8q", 0.1868, 0.1487, 0.5]], "relaxed_in": "r²SCAN", "starting_structure": "a guess, made by putting other elements into another crystal's structure, with its cell estimated from like compounds, by learned potentials and a fit to DFT's volumes"}, "values": {"filled_shells": {"Bi 6s": {"electrons_per_atom": 1.9, "centre_eV": -7.72, "lower_mark_eV": -10.1, "upper_mark_eV": -0.9}, "Bi 6p": {"electrons_per_atom": 0.9, "centre_eV": -4.65, "lower_mark_eV": -5.5, "upper_mark_eV": -3.2}, "F 2p": {"electrons_per_atom": 5.7, "centre_eV": -3.28, "lower_mark_eV": -5.1, "upper_mark_eV": -2.1}}, "shares_within_0.3_eV_of_the_valence_band_top_percent": {"F 2p": 67, "Bi 6s": 30, "Bi 6p": 1, "the rest": 1}, "shares_within_0.3_eV_of_the_conduction_band_bottom_percent": {"Bi 6p": 82, "F 2p": 8, "the rest": 10}, "shares_of_the_highest_filled_state_percent": {"F 2p": 67, "Bi 6s": 32, "the rest": 1}, "shares_of_the_lowest_empty_state_percent": {"Bi 6p": 87, "F 2p": 3, "the rest": 10}}, "ground_state": {"method": "r²SCAN", "program": "our DFT code", "energy_above_hull_meV_per_atom": 12, "magnetic_order": "none"}, "notes_on_the_results": {"notes": ["The remaining notes are on the crystal's structure and ground state.", "The crystal lies 12 meV per atom above another structure of this formula, one built by analogy with a form of CsSb₂F₇, in space group C2/c."]}, "run_times": {"this_property": ["Our DFT code, r²SCAN single point with density of states (10 atoms, 96 k-points, 972-point k-mesh for the density of states): 34 s on 16 vCPUs (Intel Xeon)."]}}